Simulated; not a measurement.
{"formula": "TiGeTe6", "space_group": "C2/m", "property": "phonon spectrum", "method": {"name": "harmonic phonons by finite displacements in r²SCAN+rVV10", "program": "The DFT code for the forces and phonopy 4.13 for the interpolation, with our own scripts for the force constants and sums", "known_error": "In our tests of r²SCAN on insulators without moments, the highest optical frequency at Γ, without any longitudinal shift, was typically 1.3% from the measured one (91 crystals) and the entropy at 298 K 1.2% (62), with nine in ten within about 6 and 4%, but one soft polar mode was 30% too low."}, "notes": ["The force constants are from frozen waves at 6 distinct wavevectors, on a superlattice that is at least 7 Å across.", "The LO–TO splitting is from Born charges and ε∞ found by perturbation theory with r²SCAN.", "The sums over the modes are given whether or not the crystal survives to each temperature, and leave out anharmonicity and thermal expansion.", "An instability between the calculated wavevectors could be missed, as could a weak one to a uniform strain.", "The Debye temperature is that of a Debye spectrum with the same mean frequency, and can lie far from the usual one, which rests on the sound waves.", "The dispersion's lines are in the reciprocal axes of the conventional cell, and run from Γ up to the wave that doubles the primitive cell. A point with * is interpolated, which is least sure for the lowest branches, and can make a real mode imaginary. At ζ = 0 the longitudinal modes have their shift for that direction. On a superlattice under 10 Å across, a low mode with * can be off by half or more, as one was in our test of HfVGe.", "Wavevectors q are in the reciprocal axes of the conventional cell.", "The values leave out spin–orbit coupling."], "caution": "Some of these results are doubtful; see the notes after them.", "structure": {"cell": {"a": 14.289, "b": 3.916, "c": 17.631, "beta": 104.96}, "sites": [["Ti", "4i", 0.2357, 0, 0.2598], ["Ge", "4i", 0.2203, 0, 0.4066], ["Te", "4i", 0.0893, 0, 0.1163], ["Te", "4i", 0.1281, 0, 0.6545], ["Te", "4i", 0.1831, 0, 0.8202], ["Te", "4i", 0.3456, 0, 0.9812], ["Te", "4i", 0.3746, 0, 0.5361], ["Te", "4i", 0.4149, 0, 0.7459]], "relaxed_in": "r²SCAN+rVV10", "starting_structure": "a calculated one from the Materials Project"}, "values": {"has_imaginary_modes": false, "highest_frequency_cm-1": 294, "optical_frequencies_at_gamma_cm-1": [22, 30, 31, 38, 43, 45, 56, 64, 64, 73, 74, 75, 78, 82, 84, 85, 87, 89, 96, 98, 102, 102, 105, 108, 109, 112, 116, 117, 122, 149, 151, 151, 151, 161, 167, 175, 184, 205, 205, 223, 223, 266, 270, 292, 293], "frequencies_at_zone_boundary_cm-1": {"q = (0, 0, 1/2)": [11, 13, 19, 20, 21, 33, 36, 42, 44, 53, 65, 67, 72, 75, 76, 80, 82, 84, 85, 87, 89, 98, 98, 104, 104, 105, 108, 109, 112, 117, 117, 122, 150, 151, 151, 151, 162, 173, 179, 183, 205, 205, 223, 223, 267, 269, 292, 293], "q = (1, 0, 0)": [16, 21, 30, 30, 30, 38, 41, 44, 44, 56, 63, 65, 75, 75, 75, 76, 79, 84, 85, 86, 88, 97, 97, 101, 101, 104, 109, 110, 112, 114, 114, 120, 149, 150, 151, 151, 161, 168, 173, 179, 206, 206, 223, 223, 267, 270, 293, 293], "q = (1, 0, 1/2)": [20, 23, 28, 30, 31, 37, 41, 41, 44, 56, 67, 67, 72, 73, 74, 78, 80, 84, 86, 87, 88, 97, 97, 101, 103, 104, 109, 110, 112, 114, 116, 120, 150, 150, 151, 151, 162, 170, 173, 179, 206, 206, 223, 223, 268, 270, 293, 294], "q = (1/2, 1/2, 1/2)": [44, 44, 53, 53, 60, 61, 65, 66, 74, 76, 77, 77, 83, 85, 88, 90, 92, 92, 102, 104, 105, 107, 107, 108, 110, 110, 111, 112, 118, 119, 126, 127, 139, 139, 152, 154, 155, 156, 169, 169, 190, 192, 229, 229, 240, 240, 270, 271], "q = (1/2, 1/2, 0)": [44, 44, 51, 51, 62, 63, 64, 66, 73, 75, 77, 78, 84, 85, 89, 90, 92, 92, 103, 104, 105, 107, 107, 107, 110, 110, 112, 112, 119, 119, 126, 126, 139, 139, 153, 154, 154, 156, 169, 169, 190, 192, 229, 229, 240, 240, 270, 271]}, "dispersion_cm-1": {"(ζ, 0, 0)": {"ζ = 0": [0, 0, 0, 22, 30, 31, 38, 43, 45, 55, 64, 64, 74, 74, 75, 78, 82, 84, 85, 87, 89, 96, 98, 102, 102, 105, 108, 109, 112, 116, 118, 122, 150, 151, 151, 151, 161, 168, 175, 184, 205, 205, 223, 223, 266, 270, 292, 293], "ζ = 1/2*": [13, 14, 22, 26, 30, 33, 40, 43, 45, 56, 63, 64, 74, 75, 76, 77, 81, 84, 85, 87, 89, 96, 97, 102, 102, 104, 108, 109, 112, 115, 116, 121, 149, 150, 151, 152, 161, 168, 174, 181, 205, 206, 223, 223, 267, 270, 292, 293], "ζ = 1": [16, 21, 30, 30, 30, 38, 41, 44, 44, 56, 63, 65, 75, 75, 75, 76, 79, 84, 85, 86, 88, 97, 97, 101, 101, 104, 109, 110, 112, 114, 114, 120, 149, 150, 151, 151, 161, 168, 173, 179, 206, 206, 223, 223, 267, 270, 293, 293]}, "(0, ζ, 0)": {"ζ = 0": [0, 0, 0, 22, 30, 31, 39, 43, 45, 55, 64, 70, 73, 74, 75, 82, 84, 85, 87, 89, 96, 96, 98, 102, 102, 108, 109, 112, 114, 116, 117, 122, 149, 151, 151, 159, 161, 167, 175, 184, 205, 205, 223, 227, 266, 270, 292, 293], "ζ = 1/2*": [43, 45, 51, 51, 62, 63, 64, 66, 74, 75, 77, 78, 84, 85, 90, 90, 92, 92, 103, 104, 106, 106, 107, 108, 110, 110, 111, 112, 118, 120, 126, 127, 139, 139, 153, 154, 155, 155, 169, 169, 191, 191, 229, 229, 240, 240, 270, 271], "ζ = 1": [16, 21, 30, 30, 30, 38, 41, 44, 44, 56, 63, 65, 75, 75, 75, 76, 79, 84, 85, 86, 88, 97, 97, 101, 101, 104, 109, 110, 112, 114, 114, 120, 149, 150, 151, 151, 161, 168, 173, 179, 206, 206, 223, 223, 267, 270, 293, 293]}, "(0, 0, ζ)": {"ζ = 0": [0, 0, 0, 22, 30, 31, 38, 43, 45, 55, 64, 65, 74, 75, 76, 78, 82, 85, 85, 87, 89, 98, 98, 102, 105, 105, 108, 110, 112, 116, 118, 122, 150, 151, 151, 151, 161, 175, 177, 184, 205, 205, 223, 223, 267, 270, 292, 293], "ζ = 1/4*": [6, 10, 13, 19, 27, 32, 40, 41, 44, 54, 65, 66, 74, 75, 76, 79, 82, 85, 85, 87, 89, 98, 98, 103, 105, 105, 108, 109, 112, 117, 117, 122, 150, 151, 151, 151, 161, 174, 178, 183, 205, 205, 223, 223, 267, 269, 292, 293], "ζ = 1/2": [11, 13, 19, 20, 21, 33, 36, 42, 44, 53, 65, 67, 72, 75, 76, 80, 82, 84, 85, 87, 89, 98, 98, 104, 104, 105, 108, 109, 112, 117, 117, 122, 150, 151, 151, 151, 162, 173, 179, 183, 205, 205, 223, 223, 267, 269, 292, 293]}}, "density_of_states": {"bin_width_cm-1": 20, "percent_of_modes": [1, 5, 8, 14, 16, 20, 5, 9, 6, 3, 1, 5, 2, 3, 2]}, "mean_frequency_cm-1": 122, "mean_frequency_by_element_cm-1": {"Ti": 231, "Ge": 151, "Te": 98}, "debye_temperature_of_the_mean_frequency_K": 233, "widest_gap_cm-1": 17, "branch_groups": [{"branches": 42, "range_cm-1": [0, 206], "kinetic_energy_percent": {"Te": 84, "Ge": 14}}, {"branches": 6, "range_cm-1": [223, 294], "kinetic_energy_percent": {"Ti": 84, "Te": 11}}], "zero_point_energy_meV_per_atom": 22.6, "vibrational_free_energy_meV_per_atom": {"50 K": 21, "100 K": 14, "200 K": -13, "298 K": -52, "600 K": -214, "1000 K": -490}, "vibrational_entropy_J_per_K_mol_atoms": {"50 K": 7.5, "100 K": 18.3, "200 K": 33.1, "298 K": 42.5, "600 K": 59.6, "1000 K": 72.3}, "isochoric_heat_capacity_J_per_K_mol_atoms": {"50 K": 11.7, "100 K": 19.1, "200 K": 23.1, "298 K": 24.1, "600 K": 24.7, "1000 K": 24.9}, "isochoric_specific_heat_at_298_K_J_per_g_K": 0.217, "mean_on_site_force_constant_N_per_m": {"Ti": 161, "Ge": 112, "Te": 87}, "rms_displacement_along_one_axis_at_298_K_Å": {"Ti": 0.099, "Ge": 0.114, "Te": 0.122}, "rms_displacement_along_one_axis_at_0_K_Å": {"Ti": 0.044, "Ge": 0.045, "Te": 0.042}, "rms_displacement_by_axis_at_298_K_Å": {"Ti": {"a": 0.106, "b": 0.09, "c": 0.1}, "Ge": {"a": 0.13, "b": 0.105, "c": 0.104}, "Te": {"a": 0.134, "b": 0.103, "c": 0.126}}}, "ground_state": {"method": "r²SCAN+rVV10", "program": "dft", "energy_above_hull_meV_per_atom": 0, "magnetic_order": "none"}, "notes_on_the_results": {"notes": ["The optical frequencies at Γ are without the shift of the longitudinal modes, which takes none above the highest.", "The zone's boundary is listed only where a wave doubles the cell. The softest mode there has 96% of its kinetic energy on Te, and moves the atoms mostly along a. Te moves furthest.", "The displacements are rough, since they rest on long waves that slide layers, chains or molecules past one another.", "The remaining notes are on the crystal's structure and ground state.", "In r²SCAN+rVV10, a gap as narrow as this crystal's is often half the real one, or less."]}, "run_times": {"this_property": ["r²SCAN+rVV10 single point, 129 runs: from 36 s (16 atoms, 168 k-points) to 2.3 min (32 atoms, 84 k-points) on 16 vCPUs, summing to 3.2 h.", "r²SCAN DFPT permittivity and Born charges with their ground state (16 atoms, 90 k-points, 240-point k-mesh for the density and further k-points of its own for the field's response): 4.0 min on 16 vCPUs (AMD EPYC).", "phonopy, phonon spectrum and thermal properties from given force constants (16 atoms): 5 s on 4 vCPUs (AMD EPYC).", "phonopy, phonon density of states from given force constants (16 atoms): 3 s on 4 vCPUs (AMD EPYC).", "phonopy, phonon dispersion from given force constants (16 atoms): 2 s on 4 vCPUs (AMD EPYC).", "Together these used 53 vCPU-hours."]}}